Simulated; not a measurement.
{"film": "amorphous In–Ga oxide (In:Ga = 1:1)", "defect": "one H in an oxygen vacancy", "method": "Plane-wave PAW DFT in VASP 6.6.1, with the potentials In_d, Ga_d_GW, Zn, O and H, at 450 eV, in a periodic amorphous cell of about 72 metal atoms, made self-consistent at the one k-point (¼, ¼, ¼). Each run begins with a rough one in PBEsol, which in a charged cell gives a BRMIX warning, as it starts from neutral atoms. Every run is a single point at a structure that r²SCAN relaxed in our DFT code, in a cell that a learned potential had quenched. A defect's structure is a minimum from a search about one site. It needn't be the lowest there, nor its charge the stable one. The cell has one defect for about 100 O, and a uniform background cancels any charge. Its O are matched to the perfect film's by the least movement, which also names any vacant site, and a distance from the defect is from the nearest of that site and its H. r²SCAN and LAK are meta-GGAs, and HSE06 is a screened hybrid. A quadrupole coupling, as NMR sees it, is C_Q = eQV_zz/h, where V_zz is the largest principal value in size of the electric field gradient at the nucleus, with the atoms at rest and no spin. η is that tensor's asymmetry, from 0 to 1, and near 1 the sign of C_Q means little. Q is 2.85783 for ²H, −25.58 for ¹⁷O, 772 for ¹¹⁵In, 107 for ⁷¹Ga and 122 for ⁶⁷Zn, in mb (Pyykkö, Mol. Phys. 116, 1328, 2018), the last good to 8%. The cores are frozen, so their polarisation is left out. The atoms described are any H, any hydroxyl's O, the nearest metal to any H on metal and, where electrons are trapped, the nearby metal or pair of metals whose spheres gain most s electrons in r²SCAN. Beside an H, those must also match the metals that hold the electrons in our DFT code. If that leaves no O or no metal, the most changed one is added, which is that within 4 Å whose 1s level the defect moves most, up or down. In, Ga and Zn count as bonded to O within 2.65, 2.35 and 2.5 Å, and to H within 2.45, 2.2 and 2.25, and H to O within 1.3.", "film's_making": "The film is modelled by 8 cubic, periodic and stoichiometric cells of 180 atoms, with no surface and no hydrogen of their own. A learned potential cooled each from a melt, at 10 K/ps from 1,900 to 700 K, at no pressure. r²SCAN relaxed the cells to zero pressure, though a cube keeps a shear stress of about 1 GPa, and aged them: it put a vacancy (neutral, and +2) or a proton at each O, or a hydride beside each metal atom, relaxed, undid that and relaxed again, and kept any form that was over 0.04 eV lower with no O–O or metal–metal bond. A wider search can still find lower ones. A sputtered or ALD film isn't made so, and its structure may differ.", "known_errors": "Against PySCF's r²SCAN with all electrons in 11 small molecules, the gradients at In, Ga and Zn were on average 10 to 12% too small with the usual potentials, and 2 to 4% with semicore ones, which free the next s and p shells. With either they were about 4% too small at O, and 3% too large at H. In four cells of amorphous InGaZnO₄, semicore potentials raised In's by 10%, Ga's by 9% and Zn's by 4%. No value here is corrected for that. In five defects' cells with the usual potentials, a cutoff of 600 eV or four k-points moved an element's in r²SCAN by under 1% on average. No larger cell was tried, and no second code has repeated a film.", "lab_check": "Against seven measured couplings of Zn, Ga and O in crystalline oxides and hydroxides, r²SCAN's median miss was 20%, which misses our bar of 15%, LAK's 20% and HSE06's 18%. r²SCAN's were 20 to 26% too small at three Ga, 43% at the one Zn, and up to 17% too large at three O. With semicore potentials, which we tried afterwards, its median miss was 18%. We found none at In or H, or in a film.", "series": "Quadrupole couplings: single H atoms in oxygen vacancies in amorphous In–Ga oxide (In:Ga = 1:1)", "cell": {"name": "cell 8, site 169", "atoms_with_no_defect": "In36 Ga36 O108", "side_Å": 13.16, "film's_density_g/cm³": 6.02}, "charge": "−1", "hydrogen_is": "H on metal", "metals_about_the_vacant_site_in_the_perfect_film": "In2Ga2", "atoms_within_4_Å_of_the_defect_or_described_below,_by_their_numbers_in_this_cell,_xyz_in_Å": "the vacant site: 0.38 0.19 0.15; H 179: 0.00 0.00 0.00; Ga 54: -0.46 -1.14 1.18; In 17: 0.49 -0.11 -1.95; O 111: 2.12 0.86 -0.72; In 6: 0.79 2.37 0.05; Ga 66: 2.48 0.09 1.01; O 78: 1.24 -0.53 2.16; O 149: -1.45 0.21 2.11; O 155: -2.30 0.95 -0.74; O 82: -1.80 -1.93 0.03; O 126: 1.01 -2.08 -1.38; O 125: -0.07 2.00 -2.04; O 150: 0.20 2.56 2.10; O 166: 2.74 1.81 1.65; O 174: -1.05 -1.32 -2.85; In 3: -2.81 -0.94 -1.63; In 33: -3.24 0.80 1.07; Ga 39: -1.86 2.49 -1.66; O 101: 3.66 -1.08 0.20; Ga 37: -0.80 1.49 3.31; O 87: -0.95 3.62 -0.17; O 75: 1.43 0.54 -3.64; Ga 65: -0.23 -3.12 -2.46; Ga 52: 0.12 -3.51 1.89", "about_this_form": ["A wider search in r²SCAN has since found a lower form at this site and charge.", "Its H is bonded as at charge +1, and metals nearby trap the two further electrons. Except in Ga-rich films with no In, such forms nearly always lie over their site's form at +1 in HSE06, even with the Fermi level at the conduction edge."], "nuclei": [{"nucleus": "²H of atom 179", "is": "an H on metal", "neighbours_(and_how_many_O_each_metal_has)": "Ga at 1.70 Å (3 O), In at 2.01 Å (5 O); nearest O at 2.40 and 2.55 Å", "C_Q_MHz": {"r²SCAN": 0.06, "LAK": 0.062, "HSE06": 0.062}, "η": {"r²SCAN": 0.31, "LAK": 0.31, "HSE06": 0.33}}, {"nucleus": "¹⁷O of atom 82", "is": "the most changed O within 4 Å", "neighbours_(and_how_many_O_each_metal_has)": "Ga at 1.94 Å (3 O), In at 2.13 Å (5 O), In at 2.17 Å (6 O)", "from_the_defect_Å": 2.64, "in_the_perfect_film": "Ga at 1.81 Å (4 O), Ga at 1.85 Å (4 O), In at 2.21 Å (5 O)", "moved_from_there_Å": 1.61, "in_the_perfect_film_in_r²SCAN": {"C_Q_MHz": 5.83, "η": 0.26}, "C_Q_MHz": {"r²SCAN": 5.16, "LAK": 4.89, "HSE06": 5.27}, "η": {"r²SCAN": 0.21, "LAK": 0.21, "HSE06": 0.18}}, {"nucleus": "⁷¹Ga of atom 54", "is": "the nearest metal to an H on metal", "neighbours": "O at 1.92, 1.94 and 2.05 Å; H at 1.70 Å; nearest metal Ga at 2.54 Å", "from_the_defect_Å": 1.7, "in_the_perfect_film": "O at 1.81, 1.81, 1.82 and 1.86 Å; nearest metal Ga at 2.82 Å", "moved_from_there_Å": 0.6, "in_the_perfect_film_in_r²SCAN": {"C_Q_MHz": 16.4, "η": 0.63}, "C_Q_MHz": {"r²SCAN": 18.3, "LAK": 19.1, "HSE06": 19.0}, "η": {"r²SCAN": 0.77, "LAK": 0.83, "HSE06": 0.73}}, {"nucleus": "⁷¹Ga of atom 52", "is": "a metal with a share of the trapped electrons", "neighbours": "O at 1.87, 1.97 and 2.04 Å; nearest metal Ga at 2.54 Å", "from_the_defect_Å": 3.99, "in_the_perfect_film": "O at 1.80, 1.85, 1.87 and 1.91 Å; nearest metal Ga at 3.03 Å", "moved_from_there_Å": 0.25, "s_electrons_gained_in_r²SCAN": 0.16, "in_the_perfect_film_in_r²SCAN": {"C_Q_MHz": -16.2, "η": 0.92}, "C_Q_MHz": {"r²SCAN": -29.8, "LAK": -31.6, "HSE06": -31.0}, "η": {"r²SCAN": 0.82, "LAK": 0.79, "HSE06": 0.81}}], "other_atoms_within_4_Å": {"columns": "the atom (and its neighbours), its distance from the defect in Å, C_Q in MHz in the perfect film in r²SCAN, the same here in r²SCAN, LAK and HSE06, and η here in r²SCAN", "rows": ["In 17 (5 O and 1 H, was 6 O) 2.01 240 -189 -187 -200 0.82", "O 111 (In3Ga) 2.06 -2.75 -2.56 -2.41 -2.71 0.96", "In 6 (6 O, was 7 O) 2.21 -158 -114 -115 -121 0.46", "Ga 66 (4 O, was 5 O) 2.27 15.5 31.6 31.9 32.5 0.33", "O 78 (InGa2) 2.30 4.20 5.11 4.80 5.29 0.22", "O 149 (InGa2) 2.57 5.95 6.18 5.88 6.32 0.43", "O 155 (In2Ga) 2.59 4.81 5.47 5.13 5.70 0.21", "O 126 (In2Ga) 2.69 3.91 3.65 3.35 3.88 0.91", "O 125 (In3Ga) 2.86 2.02 1.54 1.45 1.67 0.93", "O 150 (In3Ga) 3.07 2.32 1.97 1.84 2.08 0.99", "O 166 (In3Ga) 3.24 -3.90 -3.92 -3.71 -4.07 0.84", "O 174 (In3Ga) 3.31 -3.11 -2.02 -1.98 -2.03 0.49", "In 3 (6 O) 3.38 286 192 -189 200 0.98", "In 33 (5 O) 3.51 374 306 304 321 0.77", "Ga 39 (5 O) 3.52 -19.8 -16.6 -16.6 -17.1 0.76", "O 101 (In3Ga) 3.52 3.53 -3.37 -3.28 -3.46 0.24", "Ga 37 (5 O) 3.61 -15.0 18.2 18.3 18.7 0.73", "O 87 (In2Ga2) 3.69 -2.44 -2.46 -2.42 -2.47 0.39", "O 75 (In2Ga) 3.95 2.62 3.36 3.10 3.57 0.66", "Ga 65 (5 O) 3.98 24.0 21.5 21.6 22.1 0.22"]}, "run_times": ["r²SCAN ground state, with core levels and field gradients, in VASP, 2 runs (180 atoms): 561 to 702 s each on 16 vCPUs (AMD EPYC, Intel Xeon).", "LAK ground state, with core levels and field gradients, in VASP (180 atoms): 988 s on 16 vCPUs (Intel Xeon).", "HSE06 ground state, with core levels and field gradients, in VASP (180 atoms): 3,037 s on 16 vCPUs (Intel Xeon)."]}